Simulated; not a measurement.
{"formula": "Zr2TaPd", "space_group": "P4/mmm", "property": "optical response and colour of a metal", "method": {"name": "r²SCAN", "program": "dft", "known_error": "In our tests on 21 metals, its reflectance near 633 nm missed the measured one by 4 percentage points in the median, but by 19 to 28 in copper, TiN and AuAl₂, and in an earlier test by 38 in VN."}, "notes": ["The spectrum is that of independent particles, without local fields or spin–orbit coupling. The free electrons' damping isn't calculated, but taken as 0.1 eV. The transitions between bands are smeared by 0.1 eV, and their lifetimes, which would smooth peaks and dips, are left out.", "A reflectance is a flat surface's at normal incidence, and the colour is that of its mirror reflection in daylight. They and ε are means over polarisations. The film is free-standing and has that mean ε, and the sunlight is AM1.5G. The sphere is far smaller than the wavelength, and a value for a range is a mean over photon energy.", "The lowest plasmon is taken as the first energy at which ε₁ rises through zero with an ε₂ under 2, or under 5 if that zero is sharp. The strongest peak of energy loss can lie far higher. Over 8 eV ε₁ often grazes zero, so the plasmon can be many eV wide, and another zero could have counted. Its energy hasn't been tested against measurement."], "structure": {"cell": {"a": 3.319, "c": 7.033}, "sites": [["Zr", "2g", 0, 0, 0.254], ["Ta", "1c", 0.5, 0.5, 0], ["Pd", "1d", 0.5, 0.5, 0.5]], "relaxed_in": "r²SCAN", "starting_structure": "a calculated one from the Alexandria database"}, "values": {"unscreened_plasma_energy_of_free_electrons_eV": 5.15, "least_unscreened_plasma_energy_over_polarisations_eV": 4.09, "polarisation_of_plasmon_and_onset": "across c", "lowest_plasmon_eV": 13.85, "interband_onset_eV": null, "reflectance_percent": {"450 nm": 51, "550 nm": 66, "633 nm": 63, "650 nm": 64}, "permittivity_at_633_nm": {"ε1": -7.3, "ε2": 23}, "interband_ε2": {"0.5 eV": 55, "0.75 eV": 59, "1 eV": 47, "1.25 eV": 40, "1.5 eV": 32, "2 eV": 23, "3 eV": 11, "5 eV": 9.3}, "plasmonic_quality_−ε1/ε2_at_633_nm": 0.33, "colour_CIELAB": {"L*": 84, "a*": -5, "b*": 11, "C*": 12}, "sunlight_absorbed_by_an_opaque_piece_percent": 35, "daylight_through_a_10_nm_film_percent": 22, "width_of_hyperbolic_range_eV": 0.0, "absorption_of_a_small_sphere_in_water_um2_per_um3": {"400 to 700 nm": 18, "700 to 1350 nm": 3.8}, "mean_interband_ε2_from_800_to_2500_nm": 47}, "ground_state": {"method": "r²SCAN", "program": "dft", "energy_above_hull_meV_per_atom": 63, "magnetic_order": "none"}, "notes_on_the_results": {"notes": ["The free electrons' plasma energy is 5.15 eV (5.6 across c and 4.1 along c). The plasmon is given for light polarised across c, where the crystal conducts best. That polarisation's ε₁ first rises through zero at 3.21 eV, but with an ε₂ of 9.6 that is too damped to count as a plasmon. The lowest zero that is sharp, or has little loss, is the plasmon at 13.85 eV.", "Up to 8 eV, the mean ε₂ of the transitions between bands has local peaks of 60 at 0.7 eV and 14 at 4.0 eV. For light polarised across c, the ε₂ of the transitions between bands is already over 1 at 0.3 eV, the lowest energy that is looked at, so no onset is given. A clear window, in which it stays under 1 just above the plasmon, is looked for only where the plasmon lies under 5 eV.", "At 633 nm, by axis, ε is −12 + 23i across c and 2.2 + 22i along c. Depending on the polarisation, it reflects 67% across c and 54% along c, a contrast of 13 points.", "The absorption of a small sphere of it in water has no strong, clear peak between 0.5 and 5 eV, but rises to 55 μm² per μm³ by 5 eV. The sphere's plasmon needs ε₁ near −3.5 and a small ε₂.", "From 2.77 eV to 3.21 eV, ε₁ is negative for one polarisation and positive for another, and that is the widest of several such stretches. But to count as hyperbolic it has to be larger in size than ε₂ in both, and no such range is 0.05 eV wide. Within that stretch it comes nearest at 3.01 eV, where ε is −2.2 + 9.6i across c and 2.9 + 13i along c."]}, "run_times": {"this_property": ["r²SCAN single point with independent-particle optics (4 atoms, 726 k-points, 363-point k-mesh for the optics, 73 bands, k·p interpolation between the k-points): 36 s on 4 vCPUs (AMD EPYC)."]}}